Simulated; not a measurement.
{"formula": "Y3Mg2RhIr2In", "space_group": "Amm2", "property": "plasma frequency and Fermi velocity", "method": {"name": "r²SCAN", "program": "The DFT code and BoltzTraP2 26.3.1", "known_error": "In our tests on 28 metals, its plasma frequencies missed the measured ones by 13% in the median and were mostly too high, most of all in the magnets Fe and FeSn, at 1.7 and 2.6 times the measured."}, "notes": ["BoltzTraP2 interpolated the bands from 189 irreducible k-points. The sums over the Fermi surface are at 300 K, without spin–orbit coupling. The plasma frequency is Drude's, unscreened. All electrons are taken to have one mean free path λ, which isn't calculated. Correlations that make electrons heavier are left out."], "structure": {"cell": {"a": 3.998, "b": 12.688, "c": 7.356}, "sites": [["Y", "2a", 0, 0, 0], ["Y", "4d", 0, 0.2049, 0.3776], ["Mg", "4e", 0.5, 0.1231, 0.7096], ["Rh", "2a", 0, 0, 0.5874], ["Ir", "4e", 0.5, 0.1683, 0.0824], ["In", "2b", 0.5, 0, 0.3387]], "relaxed_in": "r²SCAN", "starting_structure": "a calculated one from the Open Quantum Materials Database"}, "values": {"plasma_frequency_eV": 3.17, "rms_fermi_velocity_1e5_m_per_s": 3.41, "resistivity_times_mean_free_path_1e-16_ohm_m2": 18.3, "lowest_plasma_frequency_eV": 2.82, "highest_plasma_frequency_eV": 3.61, "resistivity_times_mean_free_path_along_best_axis_1e-16_ohm_m2": 13.8, "resistivity_times_mean_free_path_along_worst_axis_1e-16_ohm_m2": 23.1}, "ground_state": {"method": "r²SCAN", "program": "dft", "energy_above_hull_meV_per_atom": 24, "magnetic_order": "none"}, "notes_on_the_results": {"notes": ["The plasma frequency is 3.61 eV along a, 3.03 along c and 2.82 along b, with a root mean square of 3.17. On their own k-mesh, these sums have 0.69 states per eV and atom at the Fermi level.", "The resistivity times λ is 13.8 × 10⁻¹⁶ Ω m² along a, 20.8 along c and 23.1 along b, with a harmonic mean of 18.3."]}, "run_times": {"this_property": ["r²SCAN single point with band energies (9 atoms, 240 k-points, bands at 81 k-points): 30 s on 4 vCPUs (AMD EPYC).", "r²SCAN single point with band energies, 2 runs (9 atoms, 240 k-points): 15 s (bands at 189 k-points) and 28 s (bands at 320 k-points) on 16 vCPUs (AMD EPYC).", "BoltzTraP2, band interpolation and Boltzmann transport, 2 runs (9 atoms, 6 bands): 5 s (81 irreducible k-points) and 7 s (189 irreducible k-points) on 4 vCPUs (AMD EPYC).", "Together these used 14 vCPU-minutes."]}}